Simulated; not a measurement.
{"formula": "CdCr2Se4", "space_group": "Fd-3m", "property": "the elastic constants, and the bulk, shear and Young's moduli", "method": {"name": "small strains, starting from the crystal as relaxed in rev-vdW-DF2", "program": "VASP 6.6.1", "run_in": "rev-vdW-DF2", "as_run": ["VASP strained the relaxed crystal, in rev-vdW-DF2."], "in_general": "The cell is strained slightly along each independent direction, its atoms are relaxed, and the elastic constants are read from the stresses, in the ground state's own method and magnetic order. The moduli are Hill's means for a dense polycrystal at 0 K. They say how a perfect crystal gives at first, and nothing of when it yields or breaks. Our DFT code, VASP or ABINIT gives the forces and stresses, and our own scripts fit the constants to them. Outside our DFT code they also relax the atoms, and they correct VASP's stress for its cutoff."}, "notes": ["VASP strained the relaxed crystal, in rev-vdW-DF2."], "values": {"bulk_modulus_in_GPa": 71, "shear_modulus_in_GPa": 24, "Young's_modulus_in_GPa": 65}, "structure": {"origin_choice": 2, "cell": {"a": 10.787}, "sites": [["Cd", "8a", 0.125, 0.125, 0.125], ["Cr", "16d", 0.5, 0.5, 0.5], ["Se", "32e", 0.2652, 0.2652, 0.2652]], "relaxed_in": "rev-vdW-DF2", "starting_structure": "a measured one from the Crystallography Open Database"}, "notes_on_the_results": {"notes": ["Elastic constants in GPa (atoms relaxed under strains of about 1%): C₁₁ = 91.1, C₁₂ = 60.2, C₄₄ = 32.5.", "A polycrystal, by Hill's mean: bulk modulus 70.5 GPa, shear modulus 24.1 GPa, Young's modulus 65.0 GPa, Poisson's ratio 0.35."]}, "run_times": {"this_calculation": ["The learned potential PET-OMat, finite-difference Hessian to precondition DFT's relaxation, 3 runs (14 atoms): 9 to 11 s each on 4 vCPUs (AMD EPYC), summing to 30 s.", "VASP, rev-vdW-DF2 relaxation in a fixed cell for the elastic constants, 3 runs (14 atoms, 8×8×8 k-mesh, spin-polarised): from 9.5 min (2 steps) to 38 min (3 steps) on 16 vCPUs (AMD EPYC), summing to 84 min.", "Together these used 22 vCPU-hours."]}}